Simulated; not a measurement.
{"material": "β-Al₁.₂₅Ga₀.₇₅O₃/β-Al₁.₅Ga₀.₅O₃ on β-Al₀.₂₅Ga₁.₇₅O₃(010)", "family": "junctions of β-Ga₂O₃'s alloys", "design": {"substrate": "beta-Al0.25Ga1.75O3", "face": "010", "first": "beta-Al1.25Ga0.75O3", "second": "beta-Al1.5Ga0.5O3"}, "junction": "β-Al₁.₂₅Ga₀.₇₅O₃/β-Al₁.₅Ga₀.₅O₃ on β-Al₀.₂₅Ga₁.₇₅O₃(010)", "structure": "β-gallia", "substrate": "β-Al₀.₂₅Ga₁.₇₅O₃", "face": "(010)", "method": {"program": "dft", "version": "0.2.0 for most permittivities and relaxations of superlattices", "settings": "PAW at 520 eV. Each layer is relaxed in r²SCAN as a strained bulk crystal. Its band edges are those of a dielectric-dependent hybrid, which is PBE0 with its share of exact exchange set once to the inverse of the layer's electronic permittivity in r²SCAN. r²SCAN adds the shifts from a finer k-mesh and from spin–orbit coupling. The potentials at the atoms of an r²SCAN superlattice line up the two layers, whose middles are held while the interfaces relax, and the barriers are the mean of its two interfaces'."}, "check_against_measurements": {"summary": "The barrier for electrons was compared with 10 measured junctions of β-(Al,Ga)₂O₃ on β-Ga₂O₃ (Bhuiyan et al., 2020, 2021 and 2023; Wakabayashi et al., 2018), each a valence offset from photoemission plus measured gaps, with up to 52% Al, which was rounded to eighths. Its mean error was 0.07 eV in a value and 0.12 eV in a change between two junctions, but nine of the ten come from one laboratory and are uncertain by 0.15 to 0.2 eV, and four are on (100), which isn't offered here since its calculated value depends by up to 0.2 eV on where the alloy's cell is cut. The barrier for holes, on which the type of alignment rests, failed its check, and the face's effect, alloys with In or more Al, other substrates and the gaps are unchecked.", "properties": {"barrier for electrons": {"bar": "met", "least_change_taken_as_resolved": "0.2 eV"}}, "failed": {"barrier for holes": "an error in a change of 0.133 eV, against a bar of 0.06 and 0.125 for predicting no change"}}, "warnings": "An alloy is one small ordered cell, the interfaces are undoped, and the atoms don't vibrate. Whether a layer could be grown, or would relax its strain, separate or take another structure, is untested.", "definitions": "The barrier for electrons is the second layer's conduction edge less the first's, and that for holes is the first's valence edge less the second's. Of the four methods, the last is the result, and the only one that the check against measurements speaks of. The substrate only sets the lattice in the plane. Strain is positive under tension, against a lattice that in an alloy is interpolated linearly between calculated ones.", "barriers_from_the_first_layer_into_the_second_eV": {"r²SCAN": {"electrons": 0.165, "holes": 0.016}, "HSE06": {"electrons": 0.15, "holes": 0.021}, "dielectric-dependent hybrid": {"electrons": 0.179, "holes": 0.078}, "that hybrid with spin–orbit coupling": {"electrons": 0.179, "holes": 0.078}}, "calculated_alignment": "between straddling and staggered, as one barrier is under 0.1 eV", "layers": [{"material": "β-Al₁.₂₅Ga₀.₇₅O₃", "is_an_ordered_model_of_an_alloy": true, "strains_along_the_cell_vectors_in_the_plane_percent": [1.67, 1.86], "principal_strains_in_the_plane_percent": [1.64, 1.94], "strain_along_the_growth_percent": -1.38, "mean_bonds_A": {"Al–O": 1.942, "Al–O in tetrahedra": 1.794, "Ga–O in tetrahedra": 1.849}, "electronic_permittivity_r2scan": 3.27, "share_of_exact_exchange": 0.306, "orbitals_of_the_edges_r2scan": {"valence": {"O 2p": 0.98, "Al 3p": 0.006, "Ga 4p": 0.006}, "conduction": {"O 2s": 0.297, "O 2p": 0.069, "Al 3s": 0.231, "Al 3p": 0.006, "Ga 4s": 0.377, "Ga 4p": 0.019}}, "gap_eV": {"r²SCAN": 3.981, "HSE06": 5.116, "dielectric-dependent hybrid": 6.448, "that hybrid with spin–orbit coupling": 6.448}, "structure_before_relaxing_A": {"symbols": ["O", "O", "O", "O", "O", "O", "O", "O", "O", "O", "O", "O", "Al", "Al", "Al", "Al", "Al", "Ga", "Ga", "Ga"], "cell": [[5.785, 0.0, 0.0], [-2.9179, 11.843862, 0.0], [0.0, 0.0, 2.926644]], "positions": [[0.154896, 1.954237, 0.0], [2.752158, 2.048988, 0.0], [0.039466, 5.874555, 0.0], [2.827633, 5.969306, 0.0], [0.114941, 9.794874, 0.0], [2.712203, 9.889625, 0.0], [4.286583, 0.047375, 1.463322], [1.573892, 3.872943, 1.463322], [4.171153, 3.967694, 1.463322], [-1.304054, 7.876168, 1.463322], [1.293208, 7.970919, 1.463322], [-1.419484, 11.796486, 1.463322], [2.976424, 4.026913, 0.0], [-0.109324, 7.816949, 0.0], [1.349626, 1.895018, 1.463322], [1.517474, 9.948844, 1.463322], [4.336464, 1.065948, 0.0], [-1.469364, 10.777914, 0.0], [-0.010414, 4.855983, 1.463322], [2.877514, 6.987878, 1.463322]]}, "structure_after_relaxing_A": {"symbols": ["O", "O", "O", "O", "O", "O", "O", "O", "O", "O", "O", "O", "Al", "Al", "Al", "Al", "Al", "Ga", "Ga", "Ga"], "cell": [[5.785, 0.0, 0.0], [-2.9179, 11.843862, 0.0], [0.0, 0.0, 2.917321]], "positions": [[0.160768, 1.87484, 0.0], [2.783615, 2.045661, 0.0], [0.048832, 5.939894, -0.0], [2.823678, 5.892311, 0.0], [0.127642, 9.784902, 0.0], [2.651423, 9.945365, -0.0], [4.286815, 0.067855, 1.45866], [1.577637, 3.812955, 1.45866], [4.13276, 3.981685, 1.45866], [-1.259807, 7.865062, 1.45866], [1.288203, 8.013937, 1.45866], [-1.404596, 11.851659, 1.45866], [2.948819, 4.004038, 0.0], [-0.064225, 7.817815, -0.0], [1.368285, 1.86803, 1.45866], [1.472939, 10.001293, 1.45866], [4.342061, 1.076042, -0.0], [-1.485521, 10.759652, 0.0], [-0.016827, 4.832728, 1.45866], [2.888495, 7.002894, 1.45866]]}}, {"material": "β-Al₁.₅Ga₀.₅O₃", "is_an_ordered_model_of_an_alloy": true, "strains_along_the_cell_vectors_in_the_plane_percent": [2.08, 2.34], "principal_strains_in_the_plane_percent": [2.05, 2.44], "strain_along_the_growth_percent": -1.37, "mean_bonds_A": {"Al–O": 1.946, "Al–O in tetrahedra": 1.787, "Ga–O in tetrahedra": 1.853}, "electronic_permittivity_r2scan": 3.18, "share_of_exact_exchange": 0.314, "orbitals_of_the_edges_r2scan": {"valence": {"O 2p": 0.979, "Al 3p": 0.01}, "conduction": {"O 2s": 0.286, "O 2p": 0.089, "Al 3s": 0.258, "Al 3p": 0.017, "Ga 4s": 0.337, "Ga 4p": 0.013}}, "gap_eV": {"r²SCAN": 4.162, "HSE06": 5.287, "dielectric-dependent hybrid": 6.705, "that hybrid with spin–orbit coupling": 6.705}, "structure_before_relaxing_A": {"symbols": ["O", "O", "O", "O", "O", "O", "O", "O", "O", "O", "O", "O", "Al", "Al", "Al", "Al", "Al", "Al", "Ga", "Ga"], "cell": [[5.785, 0.0, 0.0], [-2.9179, 11.843862, 0.0], [0.0, 0.0, 2.90308]], "positions": [[0.154896, 1.954237, 0.0], [2.752158, 2.048988, 0.0], [0.039466, 5.874555, 0.0], [2.827633, 5.969306, 0.0], [0.114941, 9.794874, 0.0], [2.712203, 9.889625, 0.0], [4.286583, 0.047375, 1.45154], [1.573892, 3.872943, 1.45154], [4.171153, 3.967694, 1.45154], [-1.304054, 7.876168, 1.45154], [1.293208, 7.970919, 1.45154], [-1.419484, 11.796486, 1.45154], [2.976424, 4.026913, 0.0], [-0.109324, 7.816949, 0.0], [1.349626, 1.895018, 1.45154], [1.517474, 9.948844, 1.45154], [4.336464, 1.065948, 0.0], [-1.469364, 10.777914, 0.0], [-0.010414, 4.855983, 1.45154], [2.877514, 6.987878, 1.45154]]}, "structure_after_relaxing_A": {"symbols": ["O", "O", "O", "O", "O", "O", "O", "O", "O", "O", "O", "O", "Al", "Al", "Al", "Al", "Al", "Al", "Ga", "Ga"], "cell": [[5.785, 0.0, 0.0], [-2.9179, 11.843862, 0.0], [0.0, 0.0, 2.901603]], "positions": [[0.175002, 1.84251, 0.0], [2.777699, 2.022814, 0.0], [0.048805, 5.952082, -0.0], [2.818295, 5.89178, 0.0], [0.089401, 9.821048, -0.0], [2.692097, 10.001352, -0.0], [4.277835, 0.074882, 1.450801], [1.574826, 3.801081, 1.450801], [4.132755, 3.970047, 1.450801], [-1.265655, 7.873815, 1.450801], [1.292273, 8.04278, 1.450801], [-1.410736, 11.768979, 1.450801], [2.936151, 3.99845, 0.0], [-0.069051, 7.845412, -0.0], [1.380597, 1.820543, 1.450801], [1.486503, 10.023319, 1.450801], [4.346785, 1.074094, -0.0], [-1.479686, 10.769768, 0.0], [-0.017285, 4.833594, 1.450801], [2.884384, 7.010268, 1.450801]]}}], "superlattice": {"thicknesses_A": {"β-Al₁.₂₅Ga₀.₇₅O₃": 10.2, "β-Al₁.₅Ga₀.₅O₃": 10.2}, "atoms_held": [2, 5, 9, 12, 16, 19, 22, 25, 29, 32, 36, 39, 44, 47, 50, 53, 58, 61, 64, 67, 71, 74, 78, 81, 85, 88, 93, 96, 100, 103, 107, 110, 113, 116, 121, 124, 127, 130, 135, 138], "structure_before_relaxing_A": {"symbols": ["O", "O", "O", "O", "O", "O", "O", "O", "O", "O", "O", "O", "O", "O", "O", "O", "O", "O", "O", "O", "O", "O", "O", "O", "O", "O", "O", "O", "O", "O", "O", "O", "O", "O", "O", "O", "O", "O", "O", "O", "O", "O", "Al", "Al", "Al", "Al", "Al", "Al", "Al", "Al", "Al", "Al", "Al", "Al", "Al", "Al", "Al", "Al", "Al", "Al", "Ga", "Ga", "Ga", "Ga", "Ga", "Ga", "Ga", "Ga", "Ga", "Ga", "O", "O", "O", "O", "O", "O", "O", "O", "O", "O", "O", "O", "O", "O", "O", "O", "O", "O", "O", "O", "O", "O", "O", "O", "O", "O", "O", "O", "O", "O", "O", "O", "O", "O", "O", "O", "O", "O", "O", "O", "O", "O", "Al", "Al", "Al", "Al", "Al", "Al", "Al", "Al", "Al", "Al", "Al", "Al", "Al", "Al", "Al", "Al", "Al", "Al", "Al", "Al", "Al", "Ga", "Ga", "Ga", "Ga", "Ga", "Ga", "Ga"], "cell": [[5.785, 0.0, 0.0], [-2.9179, 11.843862, 0.0], [0.0, 0.0, 20.366234]], "positions": [[0.160768, 1.87484, 0.0], [0.160768, 1.87484, 2.917321], [0.160768, 1.87484, 5.834642], [0.160768, 1.87484, 8.751963], [2.783615, 2.045661, 2.917321], [2.783615, 2.045661, 5.834642], [2.783615, 2.045661, 8.751963], [0.048832, 5.939894, 0.0], [0.048832, 5.939894, 2.917321], [0.048832, 5.939894, 5.834642], [0.048832, 5.939894, 8.751963], [2.823678, 5.892311, 2.917321], [2.823678, 5.892311, 5.834642], [2.823678, 5.892311, 8.751963], [0.127642, 9.784902, 0.0], [0.127642, 9.784902, 2.917321], [0.127642, 9.784902, 5.834642], [0.127642, 9.784902, 8.751963], [2.651423, 9.945365, 2.917321], [2.651423, 9.945365, 5.834642], [2.651423, 9.945365, 8.751963], [4.286815, 0.067855, 1.45866], [4.286815, 0.067855, 4.375981], [4.286815, 0.067855, 7.293302], [1.577637, 3.812955, 1.45866], [1.577637, 3.812955, 4.375981], [1.577637, 3.812955, 7.293302], [1.577637, 3.812955, 10.210623], [4.13276, 3.981685, 1.45866], [4.13276, 3.981685, 4.375981], [4.13276, 3.981685, 7.293302], [-1.259807, 7.865062, 1.45866], [-1.259807, 7.865062, 4.375981], [-1.259807, 7.865062, 7.293302], [-1.259807, 7.865062, 10.210623], [1.288203, 8.013937, 1.45866], [1.288203, 8.013937, 4.375981], [1.288203, 8.013937, 7.293302], [1.513304, 0.007797, 1.45866], [1.513304, 0.007797, 4.375981], [1.513304, 0.007797, 7.293302], [1.513304, 0.007797, 10.210623], [2.948819, 4.004038, 0.0], [2.948819, 4.004038, 2.917321], [2.948819, 4.004038, 5.834642], [2.948819, 4.004038, 8.751963], [-0.064225, 7.817815, 2.917321], [-0.064225, 7.817815, 5.834642], [-0.064225, 7.817815, 8.751963], [1.368285, 1.86803, 1.45866], [1.368285, 1.86803, 4.375981], [1.368285, 1.86803, 7.293302], [1.472939, 10.001293, 1.45866], [1.472939, 10.001293, 4.375981], [1.472939, 10.001293, 7.293302], [1.472939, 10.001293, 10.210623], [4.342061, 1.076042, 0.0], [4.342061, 1.076042, 2.917321], [4.342061, 1.076042, 5.834642], [4.342061, 1.076042, 8.751963], [-1.485521, 10.759652, 2.917321], [-1.485521, 10.759652, 5.834642], [-1.485521, 10.759652, 8.751963], [-0.016827, 4.832728, 1.45866], [-0.016827, 4.832728, 4.375981], [-0.016827, 4.832728, 7.293302], [2.888495, 7.002894, 1.45866], [2.888495, 7.002894, 4.375981], [2.888495, 7.002894, 7.293302], [2.888495, 7.002894, 10.210623], [0.175002, 1.84251, 11.661425], [0.175002, 1.84251, 14.563028], [0.175002, 1.84251, 17.464631], [2.777699, 2.022814, 11.661425], [2.777699, 2.022814, 14.563028], [2.777699, 2.022814, 17.464631], [2.777699, 2.022814, 0.0], [0.048805, 5.952082, 11.661425], [0.048805, 5.952082, 14.563028], [0.048805, 5.952082, 17.464631], [2.818295, 5.89178, 11.661425], [2.818295, 5.89178, 14.563028], [2.818295, 5.89178, 17.464631], [2.818295, 5.89178, 0.0], [0.089401, 9.821048, 11.661425], [0.089401, 9.821048, 14.563028], [0.089401, 9.821048, 17.464631], [2.692097, 10.001352, 11.661425], [2.692097, 10.001352, 14.563028], [2.692097, 10.001352, 17.464631], [2.692097, 10.001352, 0.0], [4.277835, 0.074882, 10.210623], [4.277835, 0.074882, 13.112226], [4.277835, 0.074882, 16.013829], [4.277835, 0.074882, 18.915432], [1.574826, 3.801081, 13.112226], [1.574826, 3.801081, 16.013829], [1.574826, 3.801081, 18.915432], [4.132755, 3.970047, 10.210623], [4.132755, 3.970047, 13.112226], [4.132755, 3.970047, 16.013829], [4.132755, 3.970047, 18.915432], [-1.265655, 7.873815, 13.112226], [-1.265655, 7.873815, 16.013829], [-1.265655, 7.873815, 18.915432], [1.292273, 8.04278, 10.210623], [1.292273, 8.04278, 13.112226], [1.292273, 8.04278, 16.013829], [1.292273, 8.04278, 18.915432], [-1.410736, 11.768979, 13.112226], [-1.410736, 11.768979, 16.013829], [-1.410736, 11.768979, 18.915432], [2.936151, 3.99845, 11.661425], [2.936151, 3.99845, 14.563028], [2.936151, 3.99845, 17.464631], [-0.069051, 7.845412, 11.661425], [-0.069051, 7.845412, 14.563028], [-0.069051, 7.845412, 17.464631], [-0.069051, 7.845412, 0.0], [1.380597, 1.820543, 10.210623], [1.380597, 1.820543, 13.112226], [1.380597, 1.820543, 16.013829], [1.380597, 1.820543, 18.915432], [1.486503, 10.023319, 13.112226], [1.486503, 10.023319, 16.013829], [1.486503, 10.023319, 18.915432], [4.346785, 1.074094, 11.661425], [4.346785, 1.074094, 14.563028], [4.346785, 1.074094, 17.464631], [-1.479686, 10.769768, 11.661425], [-1.479686, 10.769768, 14.563028], [-1.479686, 10.769768, 17.464631], [-1.479686, 10.769768, 0.0], [-0.017285, 4.833594, 10.210623], [-0.017285, 4.833594, 13.112226], [-0.017285, 4.833594, 16.013829], [-0.017285, 4.833594, 18.915432], [2.884384, 7.010268, 13.112226], [2.884384, 7.010268, 16.013829], [2.884384, 7.010268, 18.915432]]}, "structure_after_relaxing_A": {"symbols": ["O", "O", "O", "O", "O", "O", "O", "O", "O", "O", "O", "O", "O", "O", "O", "O", "O", "O", "O", "O", "O", "O", "O", "O", "O", "O", "O", "O", "O", "O", "O", "O", "O", "O", "O", "O", "O", "O", "O", "O", "O", "O", "Al", "Al", "Al", "Al", "Al", "Al", "Al", "Al", "Al", "Al", "Al", "Al", "Al", "Al", "Al", "Al", "Al", "Al", "Ga", "Ga", "Ga", "Ga", "Ga", "Ga", "Ga", "Ga", "Ga", "Ga", "O", "O", "O", "O", "O", "O", "O", "O", "O", "O", "O", "O", "O", "O", "O", "O", "O", "O", "O", "O", "O", "O", "O", "O", "O", "O", "O", "O", "O", "O", "O", "O", "O", "O", "O", "O", "O", "O", "O", "O", "O", "O", "Al", "Al", "Al", "Al", "Al", "Al", "Al", "Al", "Al", "Al", "Al", "Al", "Al", "Al", "Al", "Al", "Al", "Al", "Al", "Al", "Al", "Ga", "Ga", "Ga", "Ga", "Ga", "Ga", "Ga"], "cell": [[5.785, 0.0, 0.0], [-2.9179, 11.843862, 0.0], [0.0, 0.0, 20.366234]], "positions": [[0.167467, 1.860545, 0.000148], [0.168581, 1.861338, 2.912588], [0.160768, 1.87484, 5.834642], [0.168187, 1.859597, 8.755047], [2.781909, 2.038668, 2.914831], [2.783615, 2.045661, 5.834642], [2.781767, 2.03662, 8.753105], [0.048567, 5.94954, 0.005366], [0.050032, 5.942317, 2.918185], [0.048832, 5.939894, 5.834642], [0.04948, 5.942629, 8.750403], [2.821371, 5.892127, 2.917425], [2.823678, 5.892311, 5.834642], [2.821239, 5.891723, 8.748791], [0.085989, 9.820173, 0.011631], [0.128113, 9.788807, 2.922254], [0.127642, 9.784902, 5.834642], [0.128938, 9.787003, 8.746022], [2.652449, 9.952474, 2.917976], [2.651423, 9.945365, 5.834642], [2.651355, 9.950321, 8.750544], [4.282199, 0.073318, 1.468773], [4.286815, 0.067855, 4.375981], [4.286695, 0.06855, 7.288381], [1.576867, 3.808035, 1.459726], [1.577637, 3.812955, 4.375981], [1.576861, 3.81006, 7.294339], [1.576121, 3.806526, 10.206384], [4.133511, 3.977188, 1.459329], [4.13276, 3.981685, 4.375981], [4.13308, 3.978012, 7.294561], [-1.262484, 7.867815, 1.466957], [-1.259807, 7.865062, 4.375981], [-1.260225, 7.864066, 7.289878], [-1.263186, 7.868918, 10.199233], [1.290043, 8.029713, 1.45062], [1.288203, 8.013937, 4.375981], [1.2883, 8.013167, 7.293346], [1.509544, -0.029897, 1.397809], [1.513304, 0.007797, 4.375981], [1.514557, 0.003629, 7.301584], [1.509339, -0.031456, 10.269404], [2.940997, 4.001434, 0.003545], [2.945826, 4.003477, 2.915141], [2.948819, 4.004038, 5.834642], [2.944679, 4.002527, 8.751667], [-0.06601, 7.826, 2.920775], [-0.064225, 7.817815, 5.834642], [-0.065234, 7.824977, 8.746605], [1.374654, 1.846576, 1.455609], [1.368285, 1.86803, 4.375981], [1.370644, 1.862768, 7.292793], [1.479394, 10.013849, 1.450621], [1.472939, 10.001293, 4.375981], [1.472867, 10.00287, 7.29408], [1.478827, 10.012903, 10.217016], [4.345087, 1.076309, 0.012592], [4.344112, 1.075663, 2.923003], [4.342061, 1.076042, 5.834642], [4.344029, 1.074775, 8.743736], [-1.483578, 10.769258, 2.901163], [-1.485521, 10.759652, 5.834642], [-1.483788, 10.763196, 8.770572], [-0.016222, 4.835038, 1.45935], [-0.016827, 4.832728, 4.375981], [-0.017136, 4.833668, 7.293584], [2.885725, 7.007529, 1.462901], [2.888495, 7.002894, 4.375981], [2.888327, 7.004555, 7.291392], [2.885724, 7.006846, 10.203127], [0.16697, 1.859884, 11.664524], [0.175002, 1.84251, 14.563028], [0.173823, 1.843093, 17.465076], [2.779982, 2.033026, 11.662796], [2.777699, 2.022814, 14.563028], [2.777969, 2.023514, 17.466508], [2.780152, 2.0339, 0.002391], [0.047909, 5.948662, 11.660088], [0.048805, 5.952082, 14.563028], [0.048668, 5.952588, 17.46592], [2.819654, 5.892258, 11.658317], [2.818295, 5.89178, 14.563028], [2.818043, 5.894411, 17.466752], [2.81992, 5.893341, 0.007011], [0.086751, 9.819207, 11.654399], [0.089401, 9.821048, 14.563028], [0.088271, 9.821021, 17.467771], [2.691593, 9.997753, 11.659193], [2.692097, 10.001352, 14.563028], [2.690814, 10.001743, 17.466515], [2.690927, 9.999063, 0.006716], [4.281725, 0.071456, 10.19738], [4.277823, 0.074759, 13.10726], [4.277835, 0.074882, 16.013829], [4.277406, 0.075007, 18.92489], [1.576012, 3.803927, 13.113676], [1.574826, 3.801081, 16.013829], [1.576078, 3.804733, 18.916183], [4.132693, 3.976517, 10.206838], [4.132877, 3.97379, 13.11383], [4.132755, 3.970047, 16.013829], [4.1329, 3.975742, 18.91636], [-1.265644, 7.874222, 13.108776], [-1.265655, 7.873815, 16.013829], [-1.265615, 7.873713, 18.922302], [1.289743, 8.027952, 10.216613], [1.29184, 8.043432, 13.112166], [1.292273, 8.04278, 16.013829], [1.291324, 8.044133, 18.919146], [-1.412473, 11.772009, 13.11965], [-1.410736, 11.768979, 16.013829], [-1.413343, 11.771557, 18.908668], [2.941199, 4.000981, 11.661571], [2.936151, 3.99845, 14.563028], [2.937066, 3.999624, 17.465929], [-0.068856, 7.837769, 11.655801], [-0.069051, 7.845412, 14.563028], [-0.069943, 7.844428, 17.46792], [-0.069596, 7.838567, 0.010034], [1.374267, 1.846078, 10.209974], [1.378782, 1.825672, 13.11128], [1.380597, 1.820543, 16.013829], [1.377904, 1.82582, 18.917787], [1.486433, 10.022113, 13.113785], [1.486503, 10.023319, 16.013829], [1.485628, 10.022147, 18.917288], [4.34479, 1.075485, 11.653213], [4.346785, 1.074094, 14.563028], [4.346087, 1.072815, 17.469408], [-1.481582, 10.767905, 11.677081], [-1.479686, 10.769768, 14.563028], [-1.480799, 10.77022, 17.461716], [-1.481826, 10.769588, -0.012318], [-0.016891, 4.833344, 10.207275], [-0.01647, 4.83251, 13.11261], [-0.017285, 4.833594, 16.013829], [-0.016041, 4.834191, 18.91782], [2.883884, 7.009113, 13.110307], [2.884384, 7.010268, 16.013829], [2.88347, 7.00987, 18.920598]]}}, "run_times": ["r²SCAN relaxation of a strained layer in the DFT code, 2 runs (20 atoms): 22 to 42 s each on 16 vCPUs (AMD EPYC, Intel Xeon).", "r²SCAN bands and permittivity of a strained layer in the DFT code, 2 runs (20 atoms): 80 to 103 s each on 16 vCPUs (AMD EPYC, Intel Xeon).", "r²SCAN, HSE06, dielectric-dependent hybrid and spin–orbit levels of a strained layer in the DFT code, 2 runs (20 atoms): 81 to 111 s each on 16 vCPUs (AMD EPYC, Intel Xeon).", "r²SCAN relaxation of the superlattice (140 atoms): 81 s on 16 vCPUs (AMD EPYC)."]}